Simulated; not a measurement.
{"formula": "LaZnAsO", "space_group": "R-3m", "property": "lattice thermal conductivity", "of": {"temperature_K": 600}, "method": {"name": "the phonons' Boltzmann equation with three-phonon, four-phonon and isotope scattering, and wave-like tunnelling between branches, on forces from r²SCAN", "program": "The DFT code, phono3py 4.13 and FourPhonon 1.3, with our own scripts for the force constants", "known_error": "In our test of r²SCAN near 300 K on 7 crystals with such strongly damped phonons, it was typically a factor of 1.4 from the measured value, and mostly too low."}, "notes": ["The crystal is taken as perfectly ordered, and any mixing of its elements on one kind of site, as in a solid solution, would usually lower the conductivity, and greatly if their masses differ widely.", "The conductivity is a mean over directions, for the perfect lattice as it is at 0 K, whether or not that survives to this temperature.", "The force constants were fitted to the forces in 108 randomly displaced supercells, with Born charges found by perturbation theory with r²SCAN.", "The strongest bonds set the cubic forces' share, which says little of a loosely held atom.", "The carriers' medians are weighted by the heat that each mode carries, and that of the free path needn't be the product of the other two. These medians follow whichever modes still carry the heat, so more scattering can raise them.", "Branches are counted from the lowest at each wavevector.", "The phonons' mesh has 1,521 wavevectors, and a listed mode's share of the heat is that of all its equivalent wavevectors together. The modes nearest Γ also stand for the longer waves that the mesh misses, so their shares, and those of the lowest frequencies, depend on the mesh.", "Tunnelling between branches is in the conductivity, and is left out of the shares of the heat and of the medians.", "Wavevectors q are in the reciprocal axes of the conventional cell.", "The remaining notes are on the crystal's structure and ground state.", "The gap in r²SCAN is typically 20 to 30% too narrow, by our tests."], "caution": "Some of these results are doubtful; see the notes after them.", "values": {"conductivity_W_per_m_K": 3.3, "conductivity_by_axis_W_per_m_K": {"a": 3.9, "b": 3.9, "c": 2.1}, "isotopically_pure_conductivity_W_per_m_K": 3.3, "conductivity_in_100_nm_grains_W_per_m_K": 2.4, "conductivity_by_axis_within_one_100_nm_grain_W_per_m_K": {"a": 2.8, "b": 2.8, "c": 1.4}, "frequency_below_which_heat_is_carried_in_100_nm_grains_cm-1": {"50%": 63, "90%": 132}, "percent_of_heat_by_the_lowest_three_branches_in_100_nm_grains": 65, "lattice_thermal_diffusivity_mm2_per_s": 1.6, "isochoric_heat_capacity_MJ_per_m3_K": 2.08, "heat_carriers": {"median_free_path_nm": 32, "median_speed_km_per_s": 2.5, "median_lifetime_ps": 11, "percent_of_heat_capacity_that_carries_half_the_heat": 0.87}, "frequency_below_which_heat_is_carried_cm-1": {"50%": 48, "90%": 106}, "percent_of_heat_by_frequency_cm-1": {"0 to 20": 9, "20 to 40": 33, "40 to 60": 17, "60 to 80": 19, "80 to 100": 10, "100 to 120": 4, "120 to 140": 2, "140 to 160": 1, "160 to 180": 1, "over 180": 4}, "percent_of_heat_by_branch": {"1": 30, "2": 23, "3": 21, "4": 7, "5": 5, "6": 3, "7 to 24": 11}, "modes_that_carry_the_most_heat": [{"branch": 3, "at": "q = (1/13, 0, 0)", "equivalent_wavevectors": 6, "frequency_cm-1": 36, "speed_km_per_s": 5.0, "lifetime_ps": 23, "percent_of_heat": 4.1}, {"branch": 3, "at": "q = (0, 1/13, 1/3)", "equivalent_wavevectors": 6, "frequency_cm-1": 38, "speed_km_per_s": 4.8, "lifetime_ps": 26, "percent_of_heat": 3.7}, {"branch": 1, "at": "q = (1/13, 0, 1/3)", "equivalent_wavevectors": 6, "frequency_cm-1": 21, "speed_km_per_s": 2.6, "lifetime_ps": 70, "percent_of_heat": 2.8}, {"branch": 2, "at": "q = (1/13, 0, 0)", "equivalent_wavevectors": 6, "frequency_cm-1": 20, "speed_km_per_s": 2.7, "lifetime_ps": 52, "percent_of_heat": 2.8}, {"branch": 3, "at": "q = (1/13, 0, 1/3)", "equivalent_wavevectors": 6, "frequency_cm-1": 39, "speed_km_per_s": 4.8, "lifetime_ps": 16, "percent_of_heat": 2.2}, {"branch": 2, "at": "q = (1/13, 0, 1/3)", "equivalent_wavevectors": 6, "frequency_cm-1": 22, "speed_km_per_s": 2.7, "lifetime_ps": 48, "percent_of_heat": 2.2}, {"branch": 1, "at": "q = (1/13, 0, 0)", "equivalent_wavevectors": 6, "frequency_cm-1": 19, "speed_km_per_s": 2.7, "lifetime_ps": 38, "percent_of_heat": 2.0}, {"branch": 3, "at": "q = (0, 0, 1/3)", "equivalent_wavevectors": 2, "frequency_cm-1": 18, "speed_km_per_s": 5.1, "lifetime_ps": 73, "percent_of_heat": 1.9}], "heat_capacity_weighted_anharmonic_linewidth_percent_of_frequency": 4.7, "cubic_forces_at_classical_thermal_displacements_percent_of_harmonic": 26, "four_phonon_percent_of_heat_carrying_phonons_scattering": 12, "tunnelling_percent_of_conductivity": 6}, "structure": {"cell": {"a": 4.102, "c": 32.097}, "sites": [["La", "6c", 0, 0, 0.1196], ["Zn", "6c", 0, 0, 0.3044], ["As", "6c", 0, 0, 0.3857], ["O", "6c", 0, 0, 0.1941]], "relaxed_in": "r²SCAN", "starting_structure": "a calculated one from the Alexandria database"}, "ground_state": {"method": "r²SCAN", "program": "dft", "energy_above_hull_meV_per_atom": 27, "magnetic_order": "none"}, "notes_on_the_results": {"notes": ["The conductivity would be 14% higher without four-phonon scattering, and 1% lower in the relaxation-time approximation.", "Our own correction for the longest sound waves, which phono3py's mesh samples poorly, gives 10% of the conductivity.", "The grains' walls are taken to scatter every phonon. The conductivity in grains includes 0.21 W/(m K) of tunnelling, which was calculated again with the walls' scattering added to the modes' widths. The values by axis within one grain include tunnelling.", "Tunnelling isn't calculated again for the mean values without four-phonon scattering and with one isotope of each element, but is held at 0.21 W/(m K).", "By the fitted force constants, the lowest optical mode at Γ is 57 cm⁻¹, moving the atoms mostly perpendicular to c, with 46% of its kinetic energy on As, 42% on Zn and 12% on La; and the lowest mode of the waves that double the cell, at q = (0, 0, 3/2), is 29 cm⁻¹, moving the atoms mostly perpendicular to c, with 55% of its kinetic energy on La, 23% on As and 17% on Zn. Under 40 cm⁻¹ the fit can be off by tens of cm⁻¹, and can hide a weak instability. A mode can be low because its atoms are heavy, so these shares needn't show which atom is held most loosely.", "At 600 K its phonons are strongly damped. Heat then also shifts their frequencies, which is left out, and can change the value by a third or more.", "A separate calculation of its harmonic spectrum, by frozen waves, found no imaginary mode at its own wavevectors.", "The remaining notes are on the crystal's structure and ground state.", "The crystal lies 27 meV per atom above another structure of this formula, one from the Materials Project in space group P4/nmm."]}, "run_times": {"this_property": ["Drawing of randomly displaced supercells: 2 s on 4 vCPUs (Intel Xeon).", "r²SCAN single point, 80 runs: from 12 s (32 atoms, 2×2×2 k-mesh) to 49 s (40 atoms, 8 k-points) on 4 vCPUs, summing to 36 min.", "r²SCAN single point, 32 runs: from 7 s (32 atoms, 16 k-points) to 37 s (40 atoms, 36 k-points) on 16 vCPUs, summing to 8.2 min.", "r²SCAN DFPT permittivity and Born charges with their ground state (8 atoms, 169 k-points, further k-points of its own for the field's response): 18 s on 16 vCPUs (AMD EPYC).", "phono3py and FourPhonon, phonon Boltzmann transport with three-phonon scattering and randomly sampled four-phonon processes, after a fit of force constants to given forces (8 atoms, 1,521 three-phonon q-points): 2.8 min on 16 vCPUs (AMD EPYC).", "Together these used 5.4 vCPU-hours."]}}